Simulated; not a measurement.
{"formula": "MgTiRhGa", "space_group": "F-43m", "property": "infrared spectrum", "method": {"name": "r²SCAN, from the harmonic vibrations at Γ and the Born charges", "program": "dft", "known_error": "In our tests of r²SCAN on 200 measured infrared and Raman lines of 41 crystals, half of the frequencies were within 1.6% and nine in ten within 7%, soft ones worst, but no intensity was compared with a measurement."}, "notes": ["By symmetry, the optical modes are 3T2, seen in both Raman and infrared spectra.", "The lines are at their harmonic, transverse frequencies. Stability away from Γ wasn't calculated. Intensities are areas, averaged over directions and for a mole of the formula as it's written. A relative one has the largest as 100. Only the main shares of the kinetic energy are given.", "The remaining notes are on the crystal's structure and ground state.", "In an intermetallic compound, boride, carbide or silicide of a transition metal, the gap in r²SCAN can be too wide as well as too narrow."], "structure": {"cell": {"a": 6.202}, "sites": [["Mg", "4a", 0, 0, 0], ["Ti", "4c", 0.25, 0.25, 0.25], ["Rh", "4b", 0.5, 0.5, 0.5], ["Ga", "4d", 0.75, 0.75, 0.75]], "relaxed_in": "r²SCAN", "starting_structure": "a calculated one from the Open Quantum Materials Database"}, "values": {"infrared_active_lines": 3, "strongest_line_cm-1": 167, "its_intensity_km_per_mol": 1239, "total_intensity_km_per_mol": 1881, "highest_polar_longitudinal_frequency_cm-1": 342, "lines": [{"frequency_cm-1": 167, "symmetry": "T2", "relative_intensity": 100, "raman_active": true, "kinetic_energy": "Rh 51%, Ga 40%"}, {"frequency_cm-1": 209, "symmetry": "T2", "relative_intensity": 48, "raman_active": true, "kinetic_energy": "Ti 54%, Ga 27%"}, {"frequency_cm-1": 341, "symmetry": "T2", "relative_intensity": 3, "raman_active": true, "kinetic_energy": "Mg 69%, Ti 26%"}]}, "ground_state": {"method": "r²SCAN", "program": "dft", "energy_above_hull_meV_per_atom": 65, "magnetic_order": "none"}, "notes_on_the_results": {"notes": ["The Born charges, as means over directions and each element's atoms, are 2.21 for Mg, 2.21 for Ti, −5.70 for Rh and 1.28 for Ga. A flat surface's strongest phonon polariton, at which the permittivity is −1, lies at 242 cm⁻¹, and most of its motion is that of lines of higher frequency than the one at 167 cm⁻¹."]}, "run_times": {"this_property": ["r²SCAN DFPT Γ-point phonons, permittivity and Born charges with their ground state (4 atoms, 7×7×7 k-mesh, further k-points of its own for the field's response): 22 s on 4 vCPUs (Intel Xeon)."]}}